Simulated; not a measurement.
{"fragment": "Zr(C2H5)F3", "formula": "ZrC2H5F3", "face": "D0₂₃-ZrAl₃(110)", "about": "Part of a network of reactions for the thermal atomic layer deposition of ZrAl3 on itself. The slab was cut from the crystal at rev-vdW-DF2's lattice (a = 4.007, c = 17.296 Å), and is 8.6 Å thick, with its lowest 57% of atoms held and Al outermost. In rev-vdW-DF2 it had the lowest surface energy of 26 endings of 5 low-index faces that aren't polar, each in its smallest cell, at chemical potentials midway between those of the film's equilibria with its two neighbouring solids. In rev-vdW-DF2's tests of this slab with Cl, CO and an adatom, a finer k-mesh than the energies' moved an energy of adsorption by up to 0.03 eV (1.9%), a wider cell (where the site was the same) by 0.01 eV (0.7%), and more held layers by 0.05 eV (3.6%), where the percentages are of those energies' mean size. The film is taken to be this form of the crystal, though it may grow in another, or be amorphous.", "method": "Plane-wave PAW DFT. rev-vdW-DF2 made the structures and vibrations, from starts that learned potentials proposed, and r²SCAN+rVV10, optB88-vdW and RPBE are single points on those structures. optB88-vdW is close kin to rev-vdW-DF2, so their agreement shows little, and RPBE has no dispersion, so it binds large fragments too weakly. A star marks what is adsorbed. Each fragment is alone in its cell on a clean face, where a film that grows is crowded and rough. Energies are electronic, with no zero-point energy unless they say so. The slab is Al66Zr18, with its lowest 48 atoms held, in a cell of 1.47 nm² by 25 Å, with a dipole correction. Its k-mesh is 2×2 shifted for structures and 3×3 shifted for energies, which are extrapolated from a Gaussian smearing of 0.2 eV. Each energy had a search for lower electronic states. rev-vdW-DF2's also tested for a magnet, and the other methods have spin only where it found one. Free molecules and solids were relaxed in rev-vdW-DF2 too, in cells and meshes of their own, and each method has one cutoff for them and the slab. Atoms count as bonded within 1.22 times the sum of their covalent radii plus 0.1 Å, and hollows of different stacking aren't told apart. Wavenumbers are with the slab held still, so by the reduced mass the stretch of a bond to one of its atoms is too low, by up to about half where that atom is much the lighter.", "search": "The learned potential PET-MAD relaxed 112 starts, which were made by docking it at random sites. It then tried 96 changes to the lowest. Another learned potential relaxed 144 more starts. DFT relaxed 5 of the proposed structures.", "known_errors": ["Against 9 binding energies of H, O and small molecules on Ru, Rh and Ir, derived from measurements, the mean absolute error was 0.33 eV (29% of the mean size) in rev-vdW-DF2, 0.49 (43%) in r²SCAN+rVV10, 0.33 (29%) in optB88-vdW and 0.29 (25%) in RPBE. In rev-vdW-DF2, all of them were too strong. RPBE's error is mostly that of NH₃ and two alkanes, which it binds too weakly or not at all. In rev-vdW-DF2, 7 differences between them of over 0.2 eV (0.61 on average) were 25% off, and 100% had the right sign. So rev-vdW-DF2 missed our pass mark (0.2 eV and 25%, with differences under 50% off and 85% right in sign). Trends between faces are barely tested. No measured case had a halogen, a precursor or a large ligand, or was on Mo or a compound.", "In all 26 whole reactions that were checked against tabulated enthalpies (of metal halides, carbonyls and RuO₄), all four methods put the way from the gaseous precursor to the film too far uphill, by a mean 1.6 to 1.9 eV a molecule (47% to 57% of the mean size). Their spread doesn't show this error, and how it's shared among the steps is unknown.", "A random 75 early fragments were searched again, about three times as hard and from another seed. In rev-vdW-DF2 that found a state over 0.1 eV lower (3% of a mean formation energy) in 6 of them, by at most 0.8 eV. The larger ones among them had had about 50 to 65 starts on PET-MAD, where later ones have 112."], "first_starts_that_became_something_else_on_PET-MAD": {"ZrF3* + C2H5*": 2, "Zr(C2H5)F2* + F*": 1}, "formation_energy_eV": {"reaction": "Zr(solid) + 2 CH4(g) + 3 HF(g) → Zr(C2H5)F3* + 3 H2(g)", "rev-vdW-DF2": -5.55, "r²SCAN+rVV10": -5.98, "optB88-vdW": -5.89, "RPBE": -4.13, "range": "1.85 eV, 34% of their mean size (0.43 eV without RPBE)", "signs": "agree"}, "in_rev-vdW-DF2": {"bonded": "Zr to 4 Al and 1 Zr; C to 1 Al; F to 1 Al (×3)", "bonds_to_the_slab_Å": {"Zr1–Al(s)": [2.9, 3.01, 3.02, 3.04], "Zr1–Zr(s)": [2.91], "C2–Al(s)": [2.22], "F9–Al(s)": [1.89], "F10–Al(s)": [1.91], "F11–Al(s)": [1.9]}, "own_bonds_Å": {"Zr1–C2": 2.41, "C2–C5": 1.54, "Zr1–F9": 2.15, "Zr1–F10": 2.12, "Zr1–F11": 2.12}, "bader_charge_e": -1.77, "bader_charges_e": {"Zr1": 1.52, "C2": -0.7, "C5": 0.01, "F9": -0.87, "F10": -0.87, "F11": -0.87}, "work_function_eV": {"clean": 4.21, "with_it": 3.95}, "d_band_centre_of_the_bonded_atoms_when_clean_eV": 1.24, "largest_move_of_a_slab_atom_Å": 0.19, "poses_and_their_eV_above_it_on_the_structures_mesh": [["Zr to 4 Al and 1 Zr; C to 1 Al; F to 1 Al (×3)", 0.0], ["Zr to 4 Al and 1 Zr; C to 1 Al; F to 1 Al (×3)", 0.02], ["Zr to 5 Al; C to 1 Al; F to 1 Al (×3)", 0.17], ["Zr to 5 Al; C to 1 Al; F to 1 Al (×3)", 0.22]], "structure_Å": "Zr1 0.00 0.00 1.41; C2 0.33 -2.29 2.08; H3 0.92 -3.22 1.93; H4 1.01 -1.72 2.75; C5 -0.96 -2.66 2.82; H6 -0.75 -3.19 3.76; H7 -1.60 -3.31 2.20; H8 -1.59 -1.79 3.08; F9 -0.12 2.11 1.83; F10 2.11 0.07 1.64; F11 -2.07 0.21 1.82; Zr(s) -0.12 0.21 -1.50; Al(s) -0.59 2.68 0.09; Al(s) -2.62 0.66 0.05; Al(s) 2.54 -0.26 -0.19; Al(s) 0.43 -2.41 -0.14"}, "run_times": ["a search for a fragment's poses with the learned potential PET-MAD (95 atoms): 866 s on 16 vCPUs (AMD EPYC).", "relaxations with a learned potential, and not DFT (95 atoms): 32 s on one shared H100.", "rev-vdW-DF2 relaxation of a slab, 6 runs (84 to 95 atoms): 34 to 301 s each on 16 vCPUs (AMD EPYC, Intel Xeon).", "rev-vdW-DF2 single point on a slab, with a search for lower electronic states, 3 runs (84 to 95 atoms): 63 to 297 s each on 16 vCPUs (AMD EPYC, Intel Xeon).", "r²SCAN+rVV10 single point on a slab, with a search for lower electronic states, 2 runs (84 to 95 atoms): 99 to 158 s each on 16 vCPUs (AMD EPYC, Intel Xeon).", "optB88-vdW single point on a slab, with a search for lower electronic states, 2 runs (84 to 95 atoms): 43 to 56 s each on 16 vCPUs (AMD EPYC).", "RPBE single point on a slab, with a search for lower electronic states, 2 runs (84 to 95 atoms): 31 to 34 s each on 16 vCPUs (AMD EPYC).", "rev-vdW-DF2 force constants of an adsorbate by finite differences in the DFT code, 2 runs (95 atoms): 489 to 499 s each on 16 vCPUs (AMD EPYC, Intel Xeon)."]}